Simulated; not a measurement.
{"formula": "Al5As3S3", "space_group": "Pmm2", "property": "point defect", "of": {"defect": "As vacancy", "site": ["As", "1c", 0.5, 0, 0.2621]}, "method": {"name": "HSE06 supercell at one k-point, with the atoms held where r²SCAN left them after a search in PBEsol, and corrected for its size", "program": "VASP 6.6.1, with our DFT code for the band gap and the permittivities, and pydefect 0.10.1 for the correction", "known_error": "Seven anion vacancies' levels were 0.5 eV from measured ones on average."}, "notes": ["The remaining notes are on the crystal's structure and ground state.", "The gap in r²SCAN is typically 20 to 30% too narrow, by our tests."], "caution": "Some of these results are doubtful; see the notes after them.", "structure": {"cell": {"a": 3.878, "b": 11.617, "c": 5.583}, "sites": [["Al", "1a", 0, 0, 0], ["Al", "2g", 0, 0.3462, 0.0311], ["Al", "2h", 0.5, 0.1755, 0.5045], ["As", "1c", 0.5, 0, 0.2621], ["As", "2g", 0, 0.178, 0.7641], ["S", "1b", 0, 0.5, 0.8066], ["S", "2h", 0.5, 0.3367, 0.2687]], "relaxed_in": "r²SCAN", "starting_structure": "a calculated one, made by putting other elements into a structure from the Materials Project or the Crystallography Open Database and relaxing it with the learned potential PET-OMat"}, "values": {"host_band_gap_eV": 2.31, "stable_charges": [3, 1, -1], "further_charges_may_be_stable": true, "transition_levels": [{"charges": "+3/+1", "above_valence_band_eV": 0.07, "below_conduction_band_eV": 2.23}, {"charges": "+1/-1", "above_valence_band_eV": 1.06, "below_conduction_band_eV": 1.24}]}, "ground_state": {"method": "r²SCAN", "program": "our DFT code", "energy_above_hull_meV_per_atom": 25, "magnetic_order": "none"}, "notes_on_the_results": {"notes": ["Charges from +3 to −3 were calculated, in a supercell of 55 atoms whose images lie 9.6 Å apart. There, at one mean-value k-point, away from Γ, VASP relaxed 21 defect structures with PBEsol, and then, with r²SCAN, the best at each charge that the defect held. A relaxation stops, often at its first step in the second functional, once it is predicted to gain under 4 meV more in the first or 8 meV in the second, and that gain is counted. One that runs out of steps may have up to 50 meV left. The size correction (after Kumagai and Oba) uses a static permittivity of 8.0 to 9.6 by axis. Of two sites it is on the one that is lowest at a charge of +3, by 0.61 eV in PBEsol. Its other charges were started only there, and on another site its levels may differ.", "VASP then ran HSE06 on seven of the defect's structures and on the perfect cell, with the atoms held. Those are the states that were stable in r²SCAN or might become so, and the hybrid hasn't tested any other charge. The valence-band top is the perfect cell's highest level, moved by r²SCAN's step from its k-point to the true top, and the gap of 2.3 eV is HSE06's by our DFT code.", "As the Fermi level rises through the gap, the defect's charge goes from +3 to +1, then −1. (+3/+1) lies 0.07 eV above the valence-band top and 2.23 eV below the conduction-band bottom. It takes more than one electron at once (negative U), and there the charge +2 lies 0.19 eV higher. (+1/−1) lies 1.06 eV above the valence-band top and 1.24 eV below the conduction-band bottom. It takes more than one electron at once, but there the charge 0 lies 0.07 eV higher, so near that a negative U isn't shown.", "Counting from the valence-band top, the study from r²SCAN's energies, in the same gap, has (+3/+1) at 0.04 eV; (+1/−1) at 1.10 eV.", "At a charge of +3, its 4 nearest Al (at first 2.44 Å away) move by 0.5 to 0.8 Å outwards. At a charge of +1, its 4 nearest Al (at first 2.44 Å away) move by up to 0.4 Å outwards and 0.4 Å inwards. At a charge of −1, its 4 nearest Al (at first 2.44 Å away) move about 0.4 Å inwards.", "That near the valence-band top, and at so high a charge, (+3/+1) may not lie in the gap at all, given the error of the correction for the cell's size.", "The study in r²SCAN has these doubts, which the hybrid hasn't tested. With the Fermi level at the valence-band top, S on As's site and a distant vacancy of S together cost 2.1 eV less, so there this vacancy may turn into such a pair."]}, "run_times": {"this_property": ["Our DFT code, r²SCAN single point (11 atoms, 32 k-points): 7 s on 4 vCPUs (AMD EPYC).", "Our DFT code, HSE06 single point with band energies (11 atoms, 32 k-points, bands at 4 k-points): 83 s on 16 vCPUs (AMD EPYC).", "Our DFT code, r²SCAN single point with band energies (11 atoms, 72 k-points, bands at 4 k-points): 14 s on 4 vCPUs (AMD EPYC).", "Our DFT code, r²SCAN DFPT Γ-point phonons, permittivity and Born charges with their ground state (11 atoms, 64 k-points, further k-points of its own for the field's response): 47 s on 16 vCPUs (AMD EPYC).", "pydefect, finite-size charge corrections, 30 runs: 2 to 3 s each on 4 vCPUs, summing to 67 s.", "Its runs, timed or not, include those on the perfect crystal, and the semilocal search for the defect's structures."]}}